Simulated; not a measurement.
{"formula": "Fe3Co", "space_group": "Pmma", "property": "relaxed structure and formation energy", "method": {"name": "r²SCAN", "program": "dft", "known_error": "On magnetic metals in our tests, it missed measured formation enthalpies by 0.08 eV per atom and volumes by 2% on average. Its competing phases and elements may have used any of our builds. Put on one zero, their energies agreed within 0.13 meV per atom in nine of ten, but about one magnetic run in fifty ended in another state."}, "notes": ["A learned potential took the relaxation's first steps, and DFT finished it. No distortion of lower symmetry was looked for, except any that an order of spins or orbitals brings, so the crystal may be unstable against one.", "The hull is built from a list of measured and predicted phases of these elements, in the same method. Most of those were relaxed by a learned potential and then loosely by DFT, which in a few left the potential's cell as it was.", "In our tests the cohesive energies of 22 transition metals missed by 0.4 eV per atom on average, and a compound carries its elements' errors in proportion.", "The states at the Fermi level are averaged over about 0.1 eV.", "A label such as Fe1 counts that element's sites, in the structure's order.", "The formation energy is relative to ferromagnetic bcc Fe and ferromagnetic fcc Co (lower in r²SCAN than its usual form).", "r²SCAN puts the magnetic metals Cr, Fe and Co too low in energy beside many of their compounds, so one that has been made can seem unstable, most of all where that element is among its competing phases. In our tests, the formation energies of CoSb, Co₂P, Zr₂Co, HfCo₂, FeGe, FeSi and Cr₃Si lay about 0.1 to 0.2 eV per atom above measured ones, but those of Pt's alloys with Cr or Fe (CrPt₃, FePt, FePt₃ and Fe₃Pt) lay about as far below.", "r²SCAN can give a metal moments that are too large, or that the real one lacks, and can choose the wrong order."], "structure": {"cell": {"a": 2.831, "b": 4.022, "c": 8.059}, "sites": [["Fe", "2e", 0.25, 0, 0.1258], ["Fe", "2e", 0.25, 0, 0.6249], ["Fe", "2f", 0.25, 0.5, 0.3713], ["Co", "2f", 0.25, 0.5, 0.8773]], "relaxed_in": "r²SCAN", "before_relaxation": {"source": "a calculated one from the Alexandria database", "space_group": "Pmma", "cell": {"a": 2.835, "b": 4.03, "c": 8.09}, "sites": [["Fe", "2e", 0.25, 0, 0.1252], ["Fe", "2e", 0.25, 0, 0.6251], ["Fe", "2f", 0.25, 0.5, 0.3729], ["Co", "2f", 0.25, 0.5, 0.8754]]}}, "values": {"formation_energy_eV_per_atom": -0.104, "energy_above_hull_meV_per_atom": 27, "cohesive_energy_eV_per_atom": 4.78, "band_gap_eV": 0.0, "states_at_fermi_level_per_eV_per_atom": 0.33, "unenhanced_sommerfeld_coefficient_mJ_per_K2_per_mol_of_atoms": 0.77, "density_g_per_cm3": 8.2, "volume_Å3_per_atom": 11.47, "magnetic_order": "ferromagnetic", "kind_of_order_is_decided_in_this_method": true, "net_moment_μB_per_formula_unit": 9.82, "dimensions_of_bonding": 3, "is_polar": false, "nearest_neighbours_Å": {"Co–Co": 2.43, "Fe–Co": 2.45, "Fe–Fe": 2.46}, "neighbours": {"Fe1": "8 Fe (4 at 2.46 to 2.47 and 4 at 2.82 to 2.83 Å) and 6 Co (4 at 2.46 and 2 at 2.84 Å)", "Fe2": "12 Fe (8 at 2.46, 2 at 2.83 and 2 at 2.87 Å) and 2 Co at 2.86 Å", "Fe3": "2 Co at 2.45 Å and 12 Fe (6 at 2.46 to 2.51 and 6 at 2.82 to 2.87 Å)", "Co": "4 Co (2 at 2.43 and 2 at 2.83 Å) and 10 Fe (6 at 2.45 to 2.46 and 4 at 2.84 to 2.86 Å)"}, "lowest_mixture_of_other_formulas": [{"formula": "Fe5Co2", "space_group": "R-3m", "share_of_atoms": 0.583, "formation_energy_eV_per_atom": -0.146, "structure_is_from": "Alexandria"}, {"formula": "Fe4Co", "space_group": "I4/mmm", "share_of_atoms": 0.417, "formation_energy_eV_per_atom": -0.109, "structure_is_from": "Alexandria"}], "energy_above_that_mixture_meV_per_atom": 27}, "measured": ["Measured on Fe3Co (phase not stated): saturation moment per atom 2.5 μB (approximate peak value of Fe-Co alloys near this composition).", "Measured on Fe0.75Co0.25 (alloy, Im-3m): saturation moment per atom 2.45 μB (magnetization)."], "notes_on_the_results": {"notes": ["Another structure of this formula, one from the Materials Project in space group P4/mmm, lies 21 meV per atom below the crystal. That structure has a formation energy of −0.125 eV per atom and 11.5 Å³ per atom, and is listed with 4 atoms in its primitive cell. On its own mesh of k-points, that structure's gap is zero in r²SCAN."]}, "run_times": {"relaxation_and_ground_state": ["The learned potential PET-OMat, first guess at the structure, which DFT may not use (8 atoms): 7 s on 4 vCPUs (Intel Xeon).", "r²SCAN single point, 16 runs (8 atoms): from 11 s (96 k-points, spin-polarised) to 78 s (512 k-points, spin-polarised, light settings) on 4 vCPUs (AMD EPYC), summing to 9.0 min.", "r²SCAN single point, 27 runs (spin-polarised): from 9 s (16 atoms, 256 k-points, light settings) to 22 s (16 atoms, 468 k-points) on 16 vCPUs (AMD EPYC), summing to 6.3 min.", "r²SCAN relaxation, 4 runs (spin-polarised): from 13 s (8 atoms, 420 k-points, 6 steps) to 44 s (8 atoms, 420 k-points, 18 steps) on 16 vCPUs (AMD EPYC), summing to 2.0 min.", "r²SCAN single point with band energies (8 atoms, 936 k-points, bands at 388 k-points, spin-polarised): 21 s on 16 vCPUs (AMD EPYC).", "Together these used 2.9 vCPU-hours."]}}